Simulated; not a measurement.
{"formula": "InGa3O6", "space_group": "Cm", "property": "Seebeck coefficient against doping and temperature", "of": {"carriers": "electrons"}, "method": {"name": "Boltzmann equation at a constant relaxation time, on r²SCAN's bands with spin–orbit coupling", "program": "The DFT code and BoltzTraP2 26.3.1"}, "notes": ["BoltzTraP2 interpolated the bands from 358 k-points that symmetry leaves distinct, and misses further points near the edges by about 1 meV.", "Each mass is that of one parabolic band with as many electrons and the same conductivity or Seebeck coefficient.", "The values without an axis are for grains of all orientations side by side. In so low a symmetry the axes are the conductivity's principal ones, which are found anew at each doping and temperature.", "While one sign of carrier conducts, the coefficient depends on how the relaxation time changes with energy, and not on its length. The second set of values has scattering in proportion to the density of states, which in doped crystals missed measurements by more, nearly always falling short, and sometimes had the wrong sign.", "The highest power factor is sought among the dopings of 10¹⁷ to 10²¹ per cm³ that give the coefficient the carriers' own sign, and leave the Fermi level within 0.5 eV of the gap.", "Doping only moves the Fermi level in the static crystal's bands, which is crude at 10²¹ per cm³. Phonon drag and polarons are left out, and whether the crystal can be so doped or so heated isn't calculated.", "The remaining notes are on the crystal's structure and ground state.", "The gap of an oxide of Zn, Cd, In or tetravalent Sn in r²SCAN is often half the real one."], "caution": "Some of these results are doubtful; see the notes after them.", "values": {"net_doping_per_cm3": [1e+18, 1e+19, 1e+20, 1e+21], "seebeck_coefficient_microvolt_per_K": {"300 K": [-317, -139, -37, null], "600 K": [-407, -217, -72, null], "900 K": [-461, -267, -104, null]}, "seebeck_coefficient_with_scattering_by_density_of_states_microvolt_per_K": {"300 K": [-269, -102, -20, null], "600 K": [-357, -171, -42, null], "900 K": [-409, -217, -64, null]}, "seebeck_coefficient_by_axis_microvolt_per_K": {"best conducting": {"300 K": [-318, -139, -37, null], "600 K": [-408, -217, -73, null], "900 K": [-462, -268, -104, null]}, "second": {"300 K": [-317, -138, -37, null], "600 K": [-407, -216, -72, null], "900 K": [-461, -267, -103, null]}, "third": {"300 K": [-317, -139, -37, null], "600 K": [-407, -217, -72, null], "900 K": [-462, -268, -104, null]}}, "conductivity_over_relaxation_time_1e18_per_ohm_m_s": {"300 K": [0.11, 1.1, 9.5, null], "600 K": [0.1, 1.0, 9.4, null], "900 K": [0.1, 1.0, 9.2, null]}, "conductivity_over_relaxation_time_by_axis_1e18_per_ohm_m_s": {"best conducting": {"300 K": [0.11, 1.1, 10, null], "600 K": [0.11, 1.1, 10, null], "900 K": [0.11, 1.1, 9.8, null]}, "second": {"300 K": [0.11, 1.1, 9.4, null], "600 K": [0.1, 1.0, 9.2, null], "900 K": [0.1, 0.99, 9.0, null]}, "third": {"300 K": [0.1, 1.0, 9.2, null], "600 K": [0.1, 0.99, 9.0, null], "900 K": [0.097, 0.96, 8.9, null]}}, "fermi_level_above_the_conduction_band_bottom_eV": {"300 K": [-0.03, 0.06, 0.29, null], "600 K": [-0.11, 0.02, 0.28, null], "900 K": [-0.22, -0.03, 0.26, null]}, "conductivity_mass_in_electron_masses": {"300 K": [0.26, 0.26, 0.3, null], "600 K": [0.27, 0.27, 0.3, null], "900 K": [0.28, 0.28, 0.31, null]}, "seebeck_mass_in_electron_masses": {"300 K": [0.25, 0.25, 0.27, null], "600 K": [0.26, 0.26, 0.27, null], "900 K": [0.26, 0.26, 0.27, null]}, "highest_power_factor_over_relaxation_time_1e10_W_per_m_K2_s": {"300 K": 2.1, "600 K": 5.7, "900 K": 10}, "doping_at_that_power_factor_per_cm3": {"300 K": 1e+19, "600 K": 3e+19, "900 K": 6e+19}, "seebeck_coefficient_at_that_power_factor_microvolt_per_K": {"300 K": -131, "600 K": -131, "900 K": -136}, "gap_of_these_bands_eV": 2.34}, "structure": {"cell": {"a": 11.506, "b": 3.174, "c": 6.763, "beta": 109.02}, "sites": [["In", "2a", 0, 0, 0], ["Ga", "2a", 0.2506, 0, 0.656], ["Ga", "2a", 0.4943, 0, 0.5226], ["Ga", "2a", 0.7876, 0, 0.2452], ["O", "2a", 0.3602, 0, 0.9164], ["O", "2a", 0.3065, 0, 0.4133], ["O", "2a", 0.6669, 0, 0.5822], ["O", "2a", 0.6329, 0, 0.074], ["O", "2a", 0.9572, 0, 0.291], ["O", "2a", 0.9924, 0, 0.6826]], "relaxed_in": "r²SCAN", "starting_structure": "a calculated one from the Alexandria database"}, "ground_state": {"method": "r²SCAN", "program": "dft", "energy_above_hull_meV_per_atom": 96, "magnetic_order": "none"}, "notes_on_the_results": {"notes": ["The bands have a gap of 2.34 eV, against a gap of 2.34 eV without spin–orbit coupling.", "Within 0.3 eV of their bottom, the conduction bands have minima at Γ (one valley).", "A null Seebeck coefficient at one doping is where the Fermi level would lie over 0.5 eV beyond the gap, which wasn't calculated.", "The remaining notes are on the crystal's structure and ground state.", "The crystal's relaxation moved far from the starting structure."], "on_the_method": {"known_error": "In our only tests with gaps over 1 eV in r²SCAN, on three oxides and TiCoSb, whose gaps reach 2.2 eV, it fell short of all 14 measured coefficients, typically by a third."}}, "run_times": {"this_property": ["r²SCAN+SOC single point with band energies, 3 runs (10 atoms, 96 k-points): from 14 s (bands at 42 k-points) to 34 s (bands at 247 k-points) on 16 vCPUs (AMD EPYC), summing to 66 s.", "BoltzTraP2, band interpolation and Boltzmann transport (10 atoms, 14 bands, 358 irreducible k-points): 11 s on 4 vCPUs (Intel Xeon).", "BoltzTraP2, band interpolation and search for valleys (10 atoms, 14 bands, 358 irreducible k-points): 7 s on 4 vCPUs (Intel Xeon).", "Together these used 19 vCPU-minutes."]}}